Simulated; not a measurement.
{"material": "amorphous Si₀.₉Sn₀.₁O₂ on monolayer MoSe₂", "family": "amorphous insulators on monolayer channels", "design": {"channel": "MoSe2", "host": "Si", "guest": "Sn", "share": 0.1, "nitrogen": 0}, "what": "one cell of amorphous Si₀.₉Sn₀.₁O₂", "formula": "Sn4O78Si35", "method": "Quenched from the melt with the learned potential PET-MAD, which also gave the vibrations, and relaxed with its cell in r²SCAN (our DFT code). The gap with vibrations is from one snapshot, so its difference from the gap at rest is noisy. A gap is at Γ. It passes over one filled level for every 20 anions, and up to as many empty ones that are spread over fewer than ten atoms. The optical permittivity is from r²SCAN in VASP.", "check_against_measurements": {"summary": "This method failed its check, against 20 barriers for holes by photoemission on MoS₂ and WS₂ of one or more layers. A change of insulator was 1.31 eV off (root mean square), where 0.5 was allowed and predicting no change gives 1.28. The values were 1.0 eV off, and the worst, one each of TiO₂ and ZnO, 2.5 eV. Three changes of channel on silica were 0.95 eV off, against 0.57. Six conduction edges by internal photoemission were from 0.4 eV too low to 1.4 eV too high. These figures are from before hydrogen was tethered to the anions in the melt. The channel's gap, which the barrier for electrons subtracts, is unchecked, as are the density, the permittivity and the bonds.", "properties": {}}, "caveats": ["By our own rule, a cell is partly crystallised if its cations' strongest Bragg peak is over half a perfect crystal's. Glassy ones have 0.15 to 0.4 of it, and some lie between.", "The hybrid's gaps of these glasses can miss those of real films by about 2 eV either way. Silica's is 9.9 eV against a measured 8.9 (Afanas'ev and Stesmans, 2000)."], "quench_ps": 13.8, "partly_crystallised": false, "density_g_cm3": 2.636, "optical_permittivity_zz": 2.275, "gap_ev": {"r2scan": 4.78, "hse06": 7.633, "dielectric_dependent_pbe0": 10.388, "dielectric_dependent_pbe0_with_vibrations": 10.198}, "cations": {"Si": {"anions_around": 4.029, "median_bond_angstrom": 1.62}, "Sn": {"anions_around": 4.25, "median_bond_angstrom": 1.943}}, "largest_force_left_ev_angstrom": 0.028, "structure_from_learned_potential": {"lattice_angstrom": [[12.002, 0.0, 0.0], [0.0, 12.002, 0.0], [0.0, 0.0, 12.002]], "sites_fractional": [["O", 0.6155, 0.5352, 0.3377], ["O", 0.9152, 0.2779, 0.7628], ["O", 0.6038, 0.6466, 0.7624], ["O", 0.2528, 0.6026, 0.5192], ["Si", 0.9966, 0.7676, 0.867], ["Si", 0.6502, 0.9495, 0.9204], ["Si", 0.975, 0.5497, 0.9553], ["Si", 0.5965, 0.6233, 0.6298], ["O", 0.2814, 0.2315, 0.2002], ["O", 0.5462, 0.8828, 0.8622], ["O", 0.9782, 0.1976, 0.5698], ["Si", 0.3504, 0.1959, 0.0917], ["O", 0.3968, 0.2075, 0.5933], ["O", 0.8809, 0.462, 0.9933], ["Si", 0.8741, 0.9212, 0.007], ["Si", 0.0506, 0.8355, 0.1768], ["Si", 0.1483, 0.6648, 0.5716], ["O", 0.01, 0.4948, 0.2358], ["O", 0.7573, 0.9141, 0.645], ["Si", 0.0327, 0.0634, 0.2835], ["O", 0.5853, 0.0576, 0.6426], ["Si", 0.8408, 0.215, 0.303], ["O", 0.1451, 0.1146, 0.3364], ["Si", 0.3405, 0.4875, 0.8834], ["O", 0.4187, 0.9268, 0.4021], ["O", 0.3287, 0.4917, 0.0177], ["Si", 0.2133, 0.233, 0.315], ["O", 0.4697, 0.5037, 0.8494], ["O", 0.6663, 0.282, 0.9951], ["O", 0.6528, 0.5034, 0.5975], ["O", 0.1252, 0.2678, 0.832], ["O", 0.936, 0.8567, 0.1127], ["O", 0.4906, 0.6971, 0.9494], ["Si", 0.7572, 0.4471, 0.6635], ["O", 0.0921, 0.743, 0.4768], ["O", 0.1656, 0.8756, 0.1178], ["O", 0.2858, 0.6965, 0.0701], ["O", 0.5905, 0.0199, 0.0163], ["O", 0.8613, 0.0484, 0.0363], ["Si", 0.5322, 0.0418, 0.1341], ["Si", 0.0944, 0.5772, 0.1734], ["Si", 0.2539, 0.2453, 0.861], ["O", 0.4464, 0.5808, 0.1816], ["Sn", 0.4964, 0.9769, 0.5346], ["O", 0.0626, 0.7059, 0.2107], ["O", 0.3656, 0.4215, 0.5535], ["O", 0.593, 0.1554, 0.1763], ["O", 0.1323, 0.759, 0.8784], ["Si", 0.5028, 0.6039, 0.3034], ["O", 0.5114, 0.3082, 0.435], ["Si", 0.3258, 0.5772, 0.1206], ["Si", 0.5857, 0.2704, 0.1032], ["O", 0.8063, 0.3458, 0.5879], ["O", 0.6169, 0.3726, 0.1834], ["O", 0.0282, 0.0784, 0.1522], ["O", 0.3107, 0.365, 0.8403], ["O", 0.7254, 0.2387, 0.3695], ["O", 0.0125, 0.5241, 0.8265], ["Si", 0.87, 0.2387, 0.6408], ["Si", 0.4636, 0.8591, 0.2939], ["O", 0.0356, 0.9175, 0.3018], ["Sn", 0.735, 0.4171, 0.9401], ["O", 0.1947, 0.7365, 0.675], ["Si", 0.9697, 0.5888, 0.7151], ["O", 0.7046, 0.0276, 0.8251], ["O", 0.4084, 0.5575, 0.3869], ["O", 0.6298, 0.9047, 0.4686], ["O", 0.9634, 0.197, 0.9561], ["Si", 0.4392, 0.8155, 0.9091], ["O", 0.8364, 0.8167, 0.4623], ["O", 0.715, 0.3996, 0.7806], ["O", 0.9352, 0.6798, 0.9516], ["Si", 0.2927, 0.826, 0.1051], ["Si", 0.312, 0.1187, 0.6513], ["O", 0.2665, 0.5866, 0.826], ["O", 0.9101, 0.3287, 0.3263], ["Si", 0.0565, 0.0986, 0.6215], ["O", 0.919, 0.1058, 0.3455], ["O", 0.2991, 0.2564, 0.4138], ["O", 0.8498, 0.5441, 0.6777], ["O", 0.0076, 0.2852, 0.1341], ["O", 0.3493, 0.8359, 0.2256], ["Si", 0.3934, 0.3018, 0.4973], ["Si", 0.9354, 0.1627, 0.0861], ["Sn", 0.9894, 0.8639, 0.4628], ["Si", 0.7244, 0.8383, 0.5371], ["Si", 0.0068, 0.2052, 0.8323], ["Si", 0.3751, 0.5503, 0.5157], ["O", 0.9534, 0.8898, 0.8995], ["O", 0.3464, 0.7926, 0.8143], ["O", 0.749, 0.874, 0.9757], ["O", 0.522, 0.738, 0.3171], ["Si", 0.0136, 0.3596, 0.2446], ["O", 0.2678, 0.1996, 0.9866], ["O", 0.9621, 0.7231, 0.7423], ["Si", 0.2361, 0.7164, 0.8014], ["O", 0.8272, 0.1946, 0.1707], ["O", 0.0283, 0.9817, 0.5611], ["O", 0.0265, 0.0926, 0.7549], ["O", 0.3737, 0.8788, 0.01], ["O", 0.5448, 0.9379, 0.2187], ["Si", 0.5572, 0.6009, 0.8816], ["O", 0.307, 0.1492, 0.7821], ["O", 0.186, 0.1284, 0.6021], ["O", 0.0791, 0.5512, 0.0409], ["O", 0.401, 0.0728, 0.118], ["Sn", 0.6284, 0.3697, 0.3444], ["O", 0.3603, 0.9957, 0.6229], ["O", 0.4553, 0.2777, 0.0647], ["Si", 0.7086, 0.0334, 0.6908], ["O", 0.6694, 0.7201, 0.5717], ["O", 0.1265, 0.3337, 0.3143], ["O", 0.788, 0.1336, 0.6518], ["O", 0.0574, 0.574, 0.6143], ["O", 0.4671, 0.6192, 0.5889], ["O", 0.2231, 0.5475, 0.2045], ["O", 0.6535, 0.5555, 0.9622]]}, "structure_after_r2scan": {"lattice_angstrom": [[12.017, 0.197, 0.091], [0.197, 11.735, -0.07], [0.091, -0.07, 12.092]], "sites_fractional": [["O", 0.5956, 0.5342, 0.3508], ["O", 0.9274, 0.2626, 0.777], ["O", 0.6063, 0.6453, 0.7583], ["O", 0.2553, 0.5701, 0.5577], ["Si", 0.9852, 0.7728, 0.8666], ["Si", 0.6383, 0.958, 0.915], ["Si", 0.9705, 0.5508, 0.9527], ["Si", 0.602, 0.615, 0.6271], ["O", 0.2674, 0.25, 0.1952], ["O", 0.5362, 0.8893, 0.8602], ["O", 0.0036, 0.1888, 0.5833], ["Si", 0.3523, 0.2096, 0.0968], ["O", 0.4058, 0.1742, 0.557], ["O", 0.8782, 0.4615, 0.9888], ["Si", 0.8605, 0.9309, 0.0068], ["Si", 0.0422, 0.8458, 0.1726], ["Si", 0.1509, 0.6545, 0.5786], ["O", 0.9964, 0.5064, 0.2309], ["O", 0.7538, 0.9033, 0.6461], ["Si", 0.0303, 0.0668, 0.2901], ["O", 0.6103, 0.0813, 0.6198], ["Si", 0.8354, 0.2207, 0.3116], ["O", 0.1472, 0.1142, 0.3306], ["Si", 0.3414, 0.4939, 0.8821], ["O", 0.432, 0.9571, 0.3922], ["O", 0.3304, 0.496, 0.0156], ["Si", 0.2011, 0.2407, 0.3115], ["O", 0.4701, 0.5052, 0.8446], ["O", 0.6662, 0.2802, 0.9947], ["O", 0.6592, 0.4894, 0.5974], ["O", 0.1392, 0.2547, 0.8293], ["O", 0.927, 0.8672, 0.1103], ["O", 0.4825, 0.7017, 0.9426], ["Si", 0.7634, 0.4367, 0.6669], ["O", 0.1131, 0.7291, 0.4712], ["O", 0.1577, 0.8864, 0.1174], ["O", 0.2836, 0.7037, 0.0798], ["O", 0.5748, 0.0361, 0.007], ["O", 0.8488, 0.0625, 0.0332], ["Si", 0.5314, 0.0472, 0.1327], ["Si", 0.0861, 0.5807, 0.1676], ["Si", 0.2691, 0.2458, 0.8553], ["O", 0.4356, 0.5764, 0.1898], ["Sn", 0.5152, 0.9944, 0.5239], ["O", 0.0564, 0.7133, 0.2043], ["O", 0.3984, 0.4033, 0.5457], ["O", 0.5989, 0.1556, 0.1777], ["O", 0.1204, 0.7664, 0.8792], ["Si", 0.4855, 0.6077, 0.3107], ["O", 0.4927, 0.2826, 0.3859], ["Si", 0.3199, 0.5779, 0.1228], ["Si", 0.5915, 0.2739, 0.1075], ["O", 0.8267, 0.3347, 0.5971], ["O", 0.6335, 0.3762, 0.1844], ["O", 0.0186, 0.0764, 0.1601], ["O", 0.3109, 0.372, 0.8344], ["O", 0.7207, 0.2376, 0.383], ["O", 0.0123, 0.5253, 0.8251], ["Si", 0.8909, 0.2269, 0.6523], ["Si", 0.4606, 0.8713, 0.2889], ["O", 0.0304, 0.9184, 0.3039], ["Sn", 0.7341, 0.415, 0.9383], ["O", 0.1856, 0.7399, 0.6769], ["Si", 0.9636, 0.5898, 0.7166], ["O", 0.6938, 0.0309, 0.8178], ["O", 0.3874, 0.5716, 0.395], ["O", 0.6409, 0.8989, 0.4624], ["O", 0.9918, 0.1786, 0.9662], ["Si", 0.4291, 0.8245, 0.9075], ["O", 0.8477, 0.8032, 0.4669], ["O", 0.7184, 0.3874, 0.7815], ["O", 0.9265, 0.6839, 0.9511], ["Si", 0.2872, 0.8376, 0.1096], ["Si", 0.3313, 0.1, 0.6479], ["O", 0.2648, 0.5951, 0.8287], ["O", 0.888, 0.3463, 0.324], ["Si", 0.0746, 0.0786, 0.6291], ["O", 0.9225, 0.1189, 0.3584], ["O", 0.2779, 0.2689, 0.4146], ["O", 0.845, 0.5417, 0.686], ["O", 0.991, 0.2926, 0.1336], ["O", 0.3417, 0.8561, 0.2286], ["Si", 0.3933, 0.2853, 0.4757], ["Si", 0.9316, 0.1642, 0.0907], ["Sn", 0.9998, 0.8483, 0.4623], ["Si", 0.7299, 0.8284, 0.5355], ["Si", 0.0245, 0.1885, 0.8403], ["Si", 0.3813, 0.5388, 0.5236], ["O", 0.9376, 0.8982, 0.8976], ["O", 0.333, 0.8062, 0.8174], ["O", 0.7364, 0.8844, 0.9777], ["O", 0.5079, 0.7434, 0.3183], ["Si", 0.9943, 0.3695, 0.2438], ["O", 0.2893, 0.2042, 0.9803], ["O", 0.952, 0.727, 0.7436], ["Si", 0.2275, 0.7258, 0.8028], ["O", 0.8238, 0.1924, 0.1823], ["O", 0.0364, 0.9653, 0.5642], ["O", 0.0472, 0.0728, 0.7619], ["O", 0.3658, 0.8883, 0.0125], ["O", 0.5467, 0.9323, 0.204], ["Si", 0.5553, 0.6036, 0.876], ["O", 0.3334, 0.1573, 0.7695], ["O", 0.2051, 0.0958, 0.6056], ["O", 0.0739, 0.5513, 0.0367], ["O", 0.4, 0.0848, 0.1331], ["Sn", 0.6224, 0.3677, 0.344], ["O", 0.3958, 0.9774, 0.6362], ["O", 0.4585, 0.2911, 0.0816], ["Si", 0.7172, 0.0331, 0.686], ["O", 0.6741, 0.709, 0.5654], ["O", 0.1027, 0.3351, 0.3153], ["O", 0.8164, 0.1164, 0.6585], ["O", 0.0483, 0.5754, 0.6131], ["O", 0.4731, 0.6108, 0.5895], ["O", 0.2133, 0.5442, 0.1994], ["O", 0.6497, 0.5576, 0.9582]]}, "run_times": ["r²SCAN and HSE06 on the channel in our DFT code, 2 runs (3 to 12 atoms): 10 to 58 s each on 16 vCPUs (AMD EPYC).", "melt, quench and vibrations of the glass with PET-MAD, 6 runs (117 atoms): 1,488 to 1,783 s each on 4 vCPUs (Intel Xeon).", "r²SCAN relaxation of the glass in our DFT code, 6 runs (117 atoms): 205 to 580 s each on 16 vCPUs (AMD EPYC, Intel Xeon).", "levels of the glass in our DFT code, once with HSE06 and twice with dielectric-dependent PBE0, 6 runs (117 atoms): 222 to 464 s each on 16 vCPUs (AMD EPYC).", "melt and quench of the film with PET-MAD, 16 runs (150 atoms): 1,483 to 2,950 s each on 4 vCPUs (AMD EPYC, Intel Xeon).", "relaxation of the sheet on the film with PET-MAD and D3, 16 runs (186 atoms): 388 to 868 s each on 4 vCPUs (AMD EPYC, Intel Xeon).", "r²SCAN+rVV10 relaxation of the stack in our DFT code, 16 runs (186 atoms): 90 to 1,015 s each on 16 vCPUs (AMD EPYC, Intel Xeon)."]}